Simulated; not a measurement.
{"formula": "InPO4", "space_group": "Pnma", "property": "vacancy", "of": {"defect": "O vacancy", "site": ["O", "8d", 0.1256, 0.0639, 0.3459], "charge": 0}, "method": {"name": "r²SCAN supercell, relaxed in a fixed cell", "program": "dft", "known_error": "In 25 pure metals the vacancy's energy was 0.3 eV from the measured one on average and up to 1.1 eV off, and O's in twelve oxides 0.8 eV and up to 1.9; no alloy or metallic compound was checked, and of magnetic compounds only two oxides, whose O vacancies were 0.3 and 0.9 eV too high."}, "notes": ["It is in a supercell of 96 atoms that repeats every 11.3 Å.", "In the compound the chemical potential of O is at most its element's, and wherever it is lower, the vacancy costs less by as much.", "Only the neutral defect was calculated, though in a crystal with a gap a charged one may cost less.", "An element's sites are numbered in the order in which the structure lists them.", "The remaining notes are on the crystal's structure and ground state.", "A real form can lie above another if it is made at high pressure or temperature. DFT can also misrank two forms, as r²SCAN puts rutile above anatase, and hcp Co above bcc.", "The gap in r²SCAN is typically 20 to 30% too narrow, by our tests."], "values": {"formation_energy_with_its_atom_put_in_its_element_eV": 4.16, "the_same_with_no_atom_moved_eV": 4.84, "element_as": "O₂ molecules", "change_of_net_moment_muB": 0.0}, "structure": {"cell": {"a": 8.926, "b": 6.923, "c": 4.829}, "sites": [["In", "4a", 0, 0, 0], ["P", "4c", 0.1774, 0.25, 0.4822], ["O", "4c", 0.1219, 0.25, 0.7877], ["O", "4c", 0.3527, 0.25, 0.4611], ["O", "8d", 0.1256, 0.0639, 0.3459]], "relaxed_in": "r²SCAN", "starting_structure": "a calculated one from the Materials Project"}, "ground_state": {"method": "r²SCAN", "program": "dft", "energy_above_hull_meV_per_atom": 6, "magnetic_order": "none"}, "notes_on_the_results": {"notes": ["Of the sites that DFT relaxed, the cheapest is O3.", "Relaxing moves the nearest atom, P, by 0.23 Å inwards. The only distance that shortens by 0.4 Å or more, to under 3.6 Å, is In–P, from 3.30 to 2.75 Å.", "The crystal's gap in r²SCAN is 3.74 eV, and the vacancy leaves 2.0 electrons in it, about 0.6 eV above the valence band.", "A learned potential (PET-OMat) gave DFT its first guesses, and found no other low minimum by pushing the atoms around this vacancy. Also relaxed: O2, 0.88 eV higher (its largest move is P's 0.23 Å and its highest filled level lies about 0.9 eV above the valence band); O1, 0.92 eV higher (its largest move is P's 0.22 Å and its highest filled level lies about 1.3 eV above the valence band).", "The remaining notes are on the crystal's structure and ground state.", "The crystal lies 6 meV per atom above another structure of this formula, a measured one (COD 2310636) in space group Cmcm."]}, "run_times": {"this_property": ["The learned potential PET-OMat, relaxations of a supercell with a vacancy (95 atoms, 3 defect positions): 87 s on 16 vCPUs (AMD EPYC).", "r²SCAN relaxation in a fixed cell, 4 runs (9 k-points): from 46 s (95 atoms, 6 steps) to 74 s (96 atoms, 5 steps) on 16 vCPUs (Intel Xeon), summing to 4.1 min.", "r²SCAN single point, 10 runs (95 atoms): from 17 s (9 k-points) to 90 s (9 k-points, spin-polarised) on 16 vCPUs, summing to 8.6 min.", "r²SCAN single point, 2 runs (24 atoms): 21 s (36 k-points) and 27 s (64 k-points) on 4 vCPUs (Intel Xeon).", "Together these used 3.8 vCPU-hours.", "Its runs, timed or not, include those on the perfect crystal, but not any shared ones behind its element's energy."]}}